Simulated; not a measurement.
{"film": "amorphous In–Zn oxide (In:Zn = 1:3)", "defect": "one added H", "method": "Plane-wave PAW DFT in VASP 6.6.1, with the potentials In_d, Ga_d_GW, Zn, O and H, at 450 eV, in a periodic amorphous cell of about 72 metal atoms, made self-consistent at the one k-point (¼, ¼, ¼). Each run begins with a rough one in PBEsol, which in a charged cell gives a BRMIX warning, as it starts from neutral atoms. Every run is a single point at a structure that r²SCAN relaxed in our DFT code, in a cell that a learned potential had quenched. A defect's structure is a minimum from a search about one site. It needn't be the lowest there, nor its charge the stable one. The cell has one defect for about 100 O, and a uniform background cancels any charge. Its O are matched to the perfect film's by the least movement, which also names any vacant site, and a distance from the defect is from the nearest of that site and its H. r²SCAN and LAK are meta-GGAs, and HSE06 is a screened hybrid. A shift is a core electron's binding energy, as XPS sees it, less its element's mean in the perfect cell. An initial-state shift has no hole, and is that of the depth of r²SCAN's 1s level, for the metals too. A shift with the hole comes from the cost in total energy of taking an electron from one atom's O 1s, In 3d, Ga 2p or Zn 2p shell and out of the cell, while the valence electrons relax, without spin, and the atoms and the other core electrons are held. That cost less the 1s level's depth is set against its mean over eight O, or two atoms of that metal, drawn at random from the perfect cell, and the difference is added to the initial-state shift. A defect's cell is aligned with the perfect one on the levels of the half of the atoms that lie furthest from the defect. The atoms described are any hydroxyl's O, the nearest metal to any H on metal and, where electrons are trapped, the nearby metal or pair of metals whose spheres gain most s electrons in r²SCAN. Beside an H, those must also match the metals that hold the electrons in our DFT code. If that leaves no O or no metal, the most changed one is added, which is that within 4 Å whose 1s level the defect moves most, up or down. In, Ga and Zn count as bonded to O within 2.65, 2.35 and 2.5 Å, and to H within 2.45, 2.2 and 2.25, and H to O within 1.3.", "film's_making": "The film is modelled by 7 cubic, periodic and stoichiometric cells of 153 atoms, with no surface and no hydrogen of their own. A learned potential cooled each from a melt, at 30 K/ps from 1,900 to 700 K, at no pressure. Most compositions were cooled more slowly, but those like this one then tend to crystallise. 3 more of this film's cells were dropped for beginning to crystallise. r²SCAN relaxed the cells to zero pressure, though a cube keeps a shear stress of about 1 GPa, and aged them: it put a vacancy (neutral, and +2) or a proton at each O, or a hydride beside each metal atom, relaxed, undid that and relaxed again, and kept any form that was over 0.04 eV lower with no O–O or metal–metal bond. A wider search can still find lower ones. A sputtered or ALD film isn't made so, and its structure may differ.", "known_errors": "An initial-state shift can have the wrong sign beside a defect: in our first 450 or so defects, r²SCAN's hole added 0.4 to 1.0 eV at a hydroxyl, and took 0.3 to 1.0 eV from a metal with trapped electrons, 0.2 ± 0.1 from a hydride's metal and 0.1 ± 0.2 from an O beside a vacancy. Beside a charged defect that was alone, with no free carriers, the shifts would be roughly 0.2 eV higher for each positive charge and lower for each negative one, which can be 100% of them, and that isn't added. The few drawn atoms leave the zero of the shifts with a hole unsure by about 0.04 eV, or 8% of a shift of 0.5 eV. In five defects' cells, a cutoff of 600 eV or four k-points moved r²SCAN's shifts by at most 0.01 eV, or 2% of their mean size. Between gases, such shifts were within about 5% of those of PySCF with all electrons, though each metal had only two or three gases. No larger cell was tried, and no second code has repeated a film.", "lab_check": "Against hydroxyls' measured O 1s shifts in eight crystalline hydroxides and oxyhydroxides, r²SCAN's were 14% (0.16 eV) off on average, mostly too small, which passes our bar of 25%. LAK's and HSE06's were 12% off. In amorphous InGaZnO₄, ZnGa₂O₄ and ZnAl₂O₄, seven separations of O 1s from a metal's line, less the same in that metal's own oxide, were 92% (0.23 eV) off in r²SCAN, which misses that bar, though the sources themselves scatter by 0.1 to 0.3 eV. The shifts of metal–metal bonds in GaSe and InSe had the right sign and were 33% too small, but are too few for a test. No shift at a vacancy or a hydride was checked.", "series": "XPS shifts: added H atoms in amorphous In–Zn oxide (In:Zn = 1:3)", "cell": {"name": "cell 4, site 144", "atoms_with_no_defect": "In18 Zn54 O81", "side_Å": 12.36, "film's_density_g/cm³": 6.03}, "charge": "−1", "hydrogen_is": "a hydroxyl", "atoms_within_4_Å_of_the_defect_or_described_below,_by_their_numbers_in_this_cell,_xyz_in_Å": "H 153: 0.00 0.00 0.00; O 151: 0.84 0.50 0.17; Zn 51: -1.11 -1.46 -1.14; Zn 61: -0.54 2.08 0.97; Zn 25: 1.62 -0.90 1.48; Zn 59: -2.31 -0.18 0.66; Zn 23: 0.87 1.51 -1.70; O 118: -0.82 2.34 -1.06; O 119: -1.65 0.94 2.17; O 128: 0.46 -2.11 -2.14; Zn 67: -2.45 1.17 -1.66; O 144: 0.28 -1.63 2.80; O 116: -1.24 -3.09 -0.04; O 99: 2.31 -2.45 0.49; O 104: -2.31 -0.60 -2.59; O 108: 2.58 0.39 2.52; Zn 32: -0.72 -3.01 1.90; Zn 28: -0.56 -0.06 3.67; O 143: -3.51 1.32 0.01; O 107: 2.77 2.06 -1.67; O 110: 1.01 0.69 -3.64; O 146: 0.57 3.12 2.18; In 2: 2.58 -2.39 -1.74", "about_this_form": ["A wider search in r²SCAN has since found a lower form at this site and charge.", "In r²SCAN this form's highest filled level lies over the conduction edge or within 0.3 eV of it, so in a larger cell the band may take its electrons.", "Its H is bonded as at charge +1, and metals nearby trap the two further electrons. Except in Ga-rich films with no In, such forms nearly always lie over their site's form at +1 in HSE06, even with the Fermi level at the conduction edge."], "atoms": [{"line": "O 1s of atom 151", "is": "a hydroxyl's O", "neighbours_(and_how_many_O_each_metal_has)": "Zn at 2.07 Å (4 O), Zn at 2.13 Å (4 O), Zn at 2.24 Å (4 O); H at 0.988 Å", "from_the_defect_Å": 0.99, "in_the_perfect_film": "Zn at 2.01 Å (4 O), Zn at 2.03 Å (4 O), Zn at 2.04 Å (4 O), Zn at 2.10 Å (4 O)", "moved_from_there_Å": 0.54, "initial-state_shift_in_r²SCAN_eV": 0.79, "of_which_the_change_from_the_perfect_film_eV": 0.72, "shift_with_the_hole_eV": {"r²SCAN": 1.0, "LAK": 1.08, "HSE06": 0.94}}, {"line": "Zn 2p of atom 59", "is": "a metal with a share of the trapped electrons", "neighbours": "O at 2.00, 2.03 and 2.10 Å; nearest metal Zn at 2.52 Å", "from_the_defect_Å": 2.41, "in_the_perfect_film": "O at 1.93, 1.95, 1.96 and 2.04 Å; nearest metal Zn at 2.76 Å", "moved_from_there_Å": 0.31, "s_electrons_gained_in_r²SCAN": 0.09, "initial-state_shift_in_r²SCAN_eV": 0.81, "of_which_the_change_from_the_perfect_film_eV": 0.51, "shift_with_the_hole_eV": {"r²SCAN": -0.15, "LAK": -0.22, "HSE06": -0.28}}, {"line": "Zn 2p of atom 51", "is": "a metal with a share of the trapped electrons", "neighbours": "O at 1.97, 1.97 and 2.07 Å; nearest metal Zn at 2.52 Å", "from_the_defect_Å": 2.16, "in_the_perfect_film": "O at 1.91, 1.93, 2.04 and 2.04 Å; nearest metal Zn at 2.92 Å", "moved_from_there_Å": 0.57, "s_electrons_gained_in_r²SCAN": 0.08, "initial-state_shift_in_r²SCAN_eV": 0.64, "of_which_the_change_from_the_perfect_film_eV": 0.65, "shift_with_the_hole_eV": {"r²SCAN": -0.22, "LAK": -0.3, "HSE06": -0.33}}], "other_atoms_within_4_Å": {"columns": "the atom (and its neighbours), its distance from the defect in Å, its initial-state shift in r²SCAN, and the change in that from the perfect film, in eV", "rows": ["Zn 61 (4 O) 2.35 0.52 0.19", "Zn 25 (4 O) 2.38 0.06 0.20", "Zn 23 (4 O) 2.44 0.58 0.22", "O 118 (InZn3) 2.70 0.49 0.13", "O 119 (Zn4) 2.89 0.15 -0.04", "O 128 (InZn3) 3.04 0.29 -0.04", "Zn 67 (4 O) 3.18 0.18 0.22", "O 144 (Zn4) 3.25 0.42 0.19", "O 116 (InZn3) 3.33 -0.27 -0.53", "O 99 (InZn3) 3.41 0.37 0.20", "O 104 (Zn4) 3.52 0.28 -0.09", "O 108 (In2Zn2) 3.63 -0.23 -0.02", "Zn 32 (4 O) 3.63 -0.13 0.25", "Zn 28 (4 O) 3.71 0.09 0.16", "O 143 (Zn5, was Zn4) 3.75 -0.23 -0.08", "O 107 (InZn3) 3.83 0.04 0.00", "O 110 (InZn3) 3.84 0.43 0.01", "O 146 (In3Zn) 3.85 0.20 -0.03", "In 2 (6 O) 3.92 0.18 0.15"]}, "initial-state_shifts_in_r²SCAN_of_the_cell's_80_O_other_than_a_hydroxyl's": {"mean_change_from_the_perfect_film_of_the_12_within_4_Å_eV": -0.02, "greatest_eV": {"here": 0.66, "at_the_same_sites_in_the_perfect_film": 0.7}, "number_over_+0.8_eV": {"here": 0, "at_the_same_sites_in_the_perfect_film": 0}}, "rough_addition_to_the_shifts_beside_the_defect_if_it_were_alone,_with_no_background_or_free_carriers,_as_a_point_charge_in_the_film's_calculated_static_permittivity_eV": -0.2, "mean_seconds_for_one_hole_on_16_vCPUs,_with_the_last_two_starting_from_r²SCAN's_orbitals": {"the start in PBEsol": 188, "r²SCAN": 369, "LAK": 529, "HSE06": 1971}, "run_times": ["r²SCAN ground state, with core levels and field gradients, in VASP, 2 runs (153 to 154 atoms): 417 to 459 s each on 16 vCPUs (AMD EPYC).", "single points with a core hole in r²SCAN, then LAK, then HSE06, in VASP, 3 runs (154 atoms): 2,508 to 3,408 s each on 16 vCPUs (AMD EPYC, Intel Xeon).", "LAK ground state, with core levels and field gradients, in VASP (154 atoms): 472 s on 16 vCPUs (Intel Xeon).", "HSE06 ground state, with core levels and field gradients, in VASP (154 atoms): 1,852 s on 16 vCPUs (Intel Xeon)."]}